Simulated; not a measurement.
{"formula": "Mn2Ni9Zn", "space_group": "P4/mmm", "property": "relaxed structure and formation energy", "method": {"name": "r²SCAN", "program": "dft", "known_error": "On magnetic metals in our tests, it missed measured formation enthalpies by 0.08 eV per atom and volumes by 2% on average. Its competing phases and elements may have used any of our builds. Put on one zero, their energies agreed within 0.13 meV per atom in nine of ten, but about one magnetic run in fifty ended in another state."}, "notes": ["A learned potential took the relaxation's first steps, and DFT finished it. No distortion of lower symmetry was looked for, except any that an order of spins or orbitals brings, so the crystal may be unstable against one.", "The hull is built from a list of measured and predicted phases of these elements, in the same method. Most of those were relaxed by a learned potential and then loosely by DFT, which in a few left the potential's cell as it was.", "In our tests the cohesive energies of 22 transition metals missed by 0.4 eV per atom on average, and a compound carries its elements' errors in proportion.", "The states at the Fermi level are averaged over about 0.1 eV.", "A label such as Ni1 counts that element's sites, in the structure's order.", "The formation energy is relative to antiferromagnetic δ-Mn (lower in r²SCAN than its usual form), ferromagnetic fcc Ni and hcp Zn.", "Our list of phases has no other structure of this formula, so none was compared.", "r²SCAN can give a metal moments that are too large, or that the real one lacks, and can choose the wrong order."], "structure": {"cell": {"a": 3.549, "c": 10.574}, "sites": [["Mn", "2g", 0, 0, 0.332], ["Ni", "1c", 0.5, 0.5, 0], ["Ni", "2e", 0, 0.5, 0.5], ["Ni", "2h", 0.5, 0.5, 0.3324], ["Ni", "4i", 0, 0.5, 0.1655], ["Zn", "1a", 0, 0, 0]], "relaxed_in": "r²SCAN", "before_relaxation": {"source": "a calculated one from the Alexandria database", "space_group": "P4/mmm", "cell": {"a": 3.572, "c": 10.683}, "sites": [["Mn", "2g", 0, 0, 0.3325], ["Ni", "1c", 0.5, 0.5, 0], ["Ni", "2e", 0, 0.5, 0.5], ["Ni", "2h", 0.5, 0.5, 0.3336], ["Ni", "4i", 0, 0.5, 0.1678], ["Zn", "1a", 0, 0, 0]]}}, "values": {"formation_energy_eV_per_atom": -0.169, "energy_above_hull_meV_per_atom": 9, "cohesive_energy_eV_per_atom": 4.32, "band_gap_eV": 0.0, "states_at_fermi_level_per_eV_per_atom": 0.55, "unenhanced_sommerfeld_coefficient_mJ_per_K2_per_mol_of_atoms": 1.3, "density_g_per_cm3": 8.77, "volume_Å3_per_atom": 11.1, "magnetic_order": "ferromagnetic", "kind_of_order_is_decided_in_this_method": true, "net_moment_μB_per_formula_unit": 12.05, "dimensions_of_bonding": 3, "is_polar": false, "nearest_neighbours_Å": {"Ni–Ni": 2.49, "Ni–Zn": 2.49, "Mn–Ni": 2.5}, "neighbours": {"Mn": "12 Ni (4 at 2.50 and 8 at 2.51 Å) [cuboctahedron]", "Ni1": "8 Ni at 2.49 Å and 4 Zn at 2.51 Å [cuboctahedron]", "Ni2": "8 Ni at 2.51 Å and 4 Mn at 2.51 Å [cuboctahedron]", "Ni3": "8 Ni (4 at 2.50 and 4 at 2.51 Å) and 4 Mn at 2.51 Å [cuboctahedron]", "Ni4": "8 Ni (2 at 2.49, 2 at 2.50 and 4 at 2.51 Å), 2 Zn at 2.49 Å and 2 Mn at 2.50 Å [cuboctahedron]", "Zn": "12 Ni (8 at 2.49 and 4 at 2.51 Å) [cuboctahedron]"}, "shortest_distances_of_other_pairs_Å": {"Mn–Zn": 3.51, "Mn–Mn": 3.55, "Zn–Zn": 3.55}, "lowest_mixture_of_other_formulas": [{"formula": "MnNi3", "space_group": "Pm-3m", "share_of_atoms": 0.667, "formation_energy_eV_per_atom": -0.203, "structure_is_from": "the Materials Project"}, {"formula": "NiZn", "space_group": "P4/mmm", "share_of_atoms": 0.167, "formation_energy_eV_per_atom": -0.254, "structure_is_from": "the Materials Project"}, {"formula": "Ni", "share_of_atoms": 0.167}], "energy_above_that_mixture_meV_per_atom": 9}, "notes_on_the_results": {"notes": ["The relaxed crystal is itself among the listed phases, one from Alexandria."]}, "run_times": {"relaxation_and_ground_state": ["The learned potential PET-OMat, first guess at the structure, which DFT may not use (12 atoms): 10 s on 4 vCPUs (AMD EPYC).", "r²SCAN single point, 4 runs (12 atoms, spin-polarised): from 16 s (100 k-points) to 35 s (256 k-points, light settings) on 4 vCPUs (AMD EPYC), summing to 98 s.", "r²SCAN single point, 9 runs (spin-polarised): from 12 s (24 atoms, 128 k-points, light settings) to 39 s (48 atoms, 64 k-points, light settings) on 16 vCPUs (AMD EPYC), summing to 3.1 min.", "r²SCAN relaxation, 2 runs (spin-polarised): 14 s (12 atoms, 288 k-points, 5 steps) and 37 s (24 atoms, 144 k-points, 4 steps) on 16 vCPUs (AMD EPYC).", "r²SCAN single point, 4 runs (24 atoms, 128 k-points, spin-polarised, light settings): 28 to 37 s each on 16 vCPUs (AMD EPYC), summing to 2.2 min.", "r²SCAN single point with band energies (12 atoms, 726 k-points, bands at 164 k-points, spin-polarised): 22 s on 16 vCPUs (AMD EPYC).", "Together these used 1.9 vCPU-hours."]}}